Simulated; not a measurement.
{"subject": "a clean grain boundary", "material": "Hf (hcp)", "boundary": "(20-21)[1-210] symmetric tilt boundary", "method": "Plane-wave PAW DFT in our DFT code, at 0 K, without vibrations or spin–orbit coupling. The cell is a periodic bicrystal of 40 atoms, with two equivalent boundaries about 13 Å apart. r²SCAN relaxed its atoms (to 0.01 eV/Å, from a shaken start in place of the program's test for saddles) and its third vector, with the other two held at r²SCAN's bulk lattice. The boundary's energy is the bicrystal's excess over the perfect crystal, on the same k-points in the plane. The work of separation is the energy to part one boundary into two faces in the same repeat, so it has no plastic work and no larger reconstruction. The faces are as the cut leaves them, and may keep part of the boundary. r²SCAN relaxed the faces on a coarser mesh, and their energy is on the bicrystal's. The values in PBEsol and RPBE are single points on r²SCAN's structures, scaled evenly to each method's own bulk volume. The bicrystal's mesh has 112 k-points, a Gaussian smearing of 0.15 eV is extrapolated to none, and the smooth cutoff's middle is 450 eV in r²SCAN, 450 eV in PBEsol and 450 eV in RPBE. The search for lower electronic states was on for these energies.", "search": "Potentials only proposed the structures. 2,066 trials, many with annealing, varied the grains' slide and the boundary's number of atoms, in repeats of up to 3 coincidence cells. Most ran on the learned potential NEP89, and the learned potential PET-MAD ranked the best. The first two searches, which were independent, ended on the same energy. r²SCAN relaxed 4 candidates, and this is the lowest that ended soundly, or the simplest within 0.003 J/m² plus 0.7% of it. The cut is the weakest that the potential found among 20 flat and wavy ones.", "lab_check": "This sort missed its lab check, of clean boundaries in metals. The median of three of our higher-energy boundaries stood for a polycrystal. The energies were measured hot, and ours are at 0 K. Works of separation are unchecked.", "our_tests": "These are of samples from all our crystals. Of 62 boundaries searched again, about three times as long and from other seeds, 4 fell by 3 to 5% in energy and no other by over 1%. In 30, grains 1.7 times as thick changed the energy by 1.3% on average (at most 6.5%), and the excess volume by 0.03 Å (10% of its mean). Relaxing 13 again, with no symmetry and the program's own tolerances and test for saddles, left 12 within 0.5%, while one grain of the other transformed. On six, VASP's r²SCAN was within 3% of our DFT code's in the work of separation, and in the energy within 4%, or 0.003 J/m² for a twin of 0.02.", "geometry": {"relation": "The upper grain is the lower one turned by 180° about the boundary's normal.", "disorientation_deg": 31, "lower_grain's_directions": {"x": "[1-210]", "y": "[10-1-4]"}, "r²SCAN_lattice_constants_A": [3.198, 3.198, 5.047], "in_series": ["symmetric tilt about [1-210], at 149° (the tilt angle, which is 0° on (0001))", "twins by 180° about the boundary's normal"]}, "boundary_energy_J_m2": {"r²SCAN": 0.634, "PBEsol": 0.542, "RPBE": 0.563}, "work_of_separation_J_m2": {"r²SCAN": 3.41, "PBEsol": 3.53, "RPBE": 2.91}, "agreement": "The methods agree on the sign of the boundary's energy, and span 15% of r²SCAN's value. The methods agree on the sign of the work of separation, and span 18% of r²SCAN's value.", "r²SCAN_plain_faces": {"about": "r²SCAN relaxed the perfect crystal's slab, 14 Å thick or more and in its smallest repeat, at the flat cut on this plane that the potential found weakest. Where the grains' planes differ, it's the mean of their two slabs. The work to those faces is the work of that cleaving less the boundary's energy.", "work_of_cleaving_the_perfect_crystal_J_m2": 4.04, "work_of_separation_to_those_faces_J_m2": 3.41}, "r²SCAN_form": {"about": "A bond joins atoms within 3.84 Å. An atom is disturbed if its nearest shells, of twelve or more atoms, lie, as a root mean square, over a tenth of the shortest bond from their places in either grain. A hole's radius is the distance from its middle to the nearest nucleus. Counts are for one boundary.", "excess_volume_A3_per_A2": 0.0, "repeat_in_coincidence_cells": 1, "repeat's_area_A2": 33.5, "the_boundary's_plane_is": "a glide plane", "disturbed_atoms_per_nm2": 11.9, "net_bonds_missing_per_nm2": -3.0, "bonds_cut_in_separation_per_nm2": 38.8, "shortest_distances_A": {"bicrystal": {"Hf–Hf": 2.92}, "bulk": {"Hf–Hf": 3.13}}, "roomiest_hole's_radius_A": {"bicrystal": 2.22, "bulk": 2.24}}, "r²SCAN_sites": {"about": "The 6 most disturbed of the boundary's unlike sites, and then the bulk's.", "columns": ["element", "height_over_the_boundary_A", "in_each_repeat", "bonds", "shortest_bond_A", "mean_bond_A", "voronoi_volume_A3"], "rows": [["Hf", 0.69, 2, 12, 2.92, 3.18, 21.9], ["Hf", 0.64, 2, 13, 3.04, 3.27, 23.4], ["Hf", 1.94, 2, 12, 2.94, 3.18, 22.5], ["Hf", 2.15, 2, 12, 2.92, 3.16, 22.1], ["Hf", 3.26, 2, 12, 2.99, 3.15, 22.2], ["Hf", 3.43, 2, 12, 3.04, 3.18, 22.5], ["Hf", "bulk", null, 12, 3.13, 3.16, 22.4]]}, "r²SCAN_other_forms": [{"repeat_in_coincidence_cells": 1, "boundary_energy_J_m2": 0.638, "excess_volume_A3_per_A2": 0.04}], "r²SCAN_structure": {"about": "The relaxed bicrystal, in Cartesian Å. One boundary lies at z = 13.35, and the other at about 0.", "cell": [[3.198, 0.0, 0.0], [-1.599, 10.466, 0.0], [0.0, 0.0, 26.702]], "atoms": ["Hf 0.05 10.10 0.64", "Hf 1.66 7.48 0.69", "Hf 2.12 2.63 1.94", "Hf 0.46 5.26 2.15", "Hf 0.34 8.25 3.26", "Hf 0.38 0.42 3.43", "Hf 0.43 3.35 4.58", "Hf 2.02 6.02 4.79", "Hf -1.22 8.95 5.90", "Hf 1.99 1.15 6.10", "Hf 2.01 4.08 7.25", "Hf 0.42 6.75 7.45", "Hf 0.38 9.68 8.56", "Hf 0.36 1.88 8.77", "Hf 0.42 4.81 9.92", "Hf 2.06 7.45 10.09", "Hf -1.26 10.44 11.20", "Hf 1.88 2.60 11.42", "Hf 0.74 8.22 12.66", "Hf -0.85 5.60 12.71", "Hf 1.55 0.37 14.00", "Hf -0.06 2.98 14.04", "Hf -0.52 7.83 15.29", "Hf 1.14 5.20 15.50", "Hf 1.26 2.22 16.62", "Hf 1.22 10.05 16.78", "Hf 1.16 7.11 17.93", "Hf -0.42 4.44 18.14", "Hf 2.82 1.51 19.25", "Hf -0.39 9.31 19.45", "Hf -0.41 6.39 20.60", "Hf 1.18 3.72 20.80", "Hf 1.22 0.79 21.91", "Hf 1.23 8.59 22.12", "Hf 1.18 5.65 23.27", "Hf -0.46 3.01 23.44", "Hf 2.86 0.03 24.55", "Hf -0.28 7.86 24.77", "Hf 0.86 2.25 26.01", "Hf 2.45 4.87 26.06"]}, "notes_on_the_results": {"doubts": ["In r²SCAN and RPBE the cleaved cell is spin-polarised."]}, "run_times": ["search for the boundary's low forms, on the learned potential NEP89 (in LAMMPS) and the learned potential PET-MAD, 2 runs: 274 to 334 s each on 16 vCPUs (AMD EPYC).", "r²SCAN relaxation of the bulk, in our DFT code (2 atoms): 24 s on 16 vCPUs (AMD EPYC).", "r²SCAN relaxation of one form of the boundary, with single points of it and of the perfect crystal, in our DFT code, 4 runs (40 atoms): 286 to 611 s each on 16 vCPUs (AMD EPYC, AMD EPYC 9755, Intel Xeon).", "r²SCAN single points of the bicrystal and the perfect crystal, in our DFT code (40 atoms): 1,069 s on 16 vCPUs (Intel Xeon).", "search for the weakest cut, on the learned potential PET-MAD (40 atoms): 47 s on 16 vCPUs (AMD EPYC).", "r²SCAN relaxation and single point of the cleaved cell, in our DFT code (40 atoms): 9,011 s on 16 vCPUs (AMD EPYC).", "PBEsol relaxation of the bulk, in our DFT code (2 atoms): 19 s on 16 vCPUs (AMD EPYC).", "PBEsol single points of the bicrystal and the perfect crystal, in our DFT code (40 atoms): 51 s on one H100.", "PBEsol single point of the cleaved cell, in our DFT code (40 atoms): 32 s on one H100.", "RPBE relaxation of the bulk, in our DFT code (2 atoms): 31 s on 16 vCPUs (Intel Xeon).", "RPBE single points of the bicrystal and the perfect crystal, in our DFT code (40 atoms): 27 s on one H100.", "RPBE single point of the cleaved cell, in our DFT code (40 atoms): 38 s on one H100.", "r²SCAN single points of the bicrystal and the perfect crystal, in our DFT code (40 atoms): 64 s on one H100.", "search for the perfect crystal's weakest flat cut, on the learned potential PET-MAD (22 atoms): 20 s on 8 vCPUs (Intel Xeon).", "r²SCAN relaxation and single point of the cleaved cell, in our DFT code (22 atoms): 7,999 s on 8 vCPUs (Intel Xeon)."]}